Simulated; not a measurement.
{"formula": "SrNi2TeO6", "space_group": "R3", "property": "effective masses", "method": {"name": "r²SCAN+U without spin–orbit coupling or phonons, as the bare bands' conductivity masses, averaged over each edge's carriers at 300 K", "program": "The DFT code and BoltzTraP2 26.3.1"}, "notes": ["A carrier's mass is the harmonic mean over directions.", "The distance to the next band is the least at one k-point, among the states within 0.1 eV of the edge.", "The moments are held in their order, which a real crystal may have lost at 300 K. Another order, even of nearly the same energy, can halve or double a heavy mass.", "Values are capped at 50 mₑ. A heavier mass is only rough, and the interpolation's noise can make it far too light.", "These masses can depend strongly on the U, and with the same U two codes differed by a quarter in one of our tests. Real carriers in such a crystal may hop as small polarons, which are left out.", "The remaining notes are on the crystal's structure and ground state.", "In our tests on oxides of divalent Mn or Ni, the gap in r²SCAN with a U was mostly too narrow, by up to 1.8 eV.", "r²SCAN+U can choose the wrong magnetic order, or give one to a crystal that really has none."], "caution": "Some of these results are doubtful; see the notes after them.", "structure": {"cell": {"a": 5.36, "c": 14.193}, "sites": [["Sr", "3a", 0, 0, 0], ["Ni", "3a", 0, 0, 0.2545], ["Ni", "3a", 0, 0, 0.4566], ["Te", "3a", 0, 0, 0.7701], ["O", "9b", 0.0042, 0.5627, 0.0283], ["O", "9b", 0.0188, 0.3865, 0.5157]], "relaxed_in": "r²SCAN+U (U = 2.4 eV on Ni)", "starting_structure": "a calculated one from the Open Quantum Materials Database"}, "values": {"electron_mass_mₑ": 0.4, "electron_masses_by_direction_mₑ": {"in the ab plane": 0.41, "along c": 0.38}, "electron_density_of_states_mass_mₑ": 0.39, "effective_density_of_conduction_states_at_300_K_per_cm3": 6.1e+18, "distance_to_the_next_conduction_band_of_its_spin_eV": 1.2, "hole_mass_mₑ": 49, "hole_masses_by_direction_mₑ": {"in the ab plane": 42, "along c": "over 50"}, "hole_density_of_states_mass_mₑ": 26, "effective_density_of_valence_states_at_300_K_per_cm3": 3.4e+21, "distance_to_the_next_valence_band_of_its_spin_eV": 0.0}, "ground_state": {"method": "r²SCAN+U", "program": "dft", "energy_above_hull_meV_per_atom": 81, "magnetic_order": "antiferromagnetic"}, "notes_on_the_results": {"notes": ["Holes: 41.5 mₑ in the ab plane and 77 along c, with a harmonic mean of 49.0. Their density-of-states mass, with all bands and valleys, is 26.4 mₑ. At the edge's own wavevector, the next band of its spin lies 0.05 eV lower. Among the states within 0.1 eV of the edge, that vertical distance falls to zero.", "The magnetic cell is twice as large as the crystal's primitive cell. That folds the bands, so the next band can be the same one, brought from another wavevector.", "The remaining notes are on the crystal's structure and ground state.", "The crystal lies 81 meV per atom above another structure of this formula, one from our own calculations in space group C2/m."], "on_the_method": {"known_error": "We have no test on magnets or on bands as narrow as its holes', whose masses depend strongly on the functional and the U, and whose real carriers often hop as small polarons."}}, "run_times": {"this_property": ["r²SCAN+U single point with band energies, 7 runs (20 atoms, 196 k-points, spin-polarised): from 21 s (bands at 3 k-points) to 1.7 min (bands at 320 k-points) on 16 vCPUs (AMD EPYC), summing to 6.1 min.", "BoltzTraP2, band interpolation and Boltzmann transport (20 atoms, 10 bands, 182 irreducible k-points): 22 s on 4 vCPUs (AMD EPYC).", "Together these used 1.7 vCPU-hours."]}}